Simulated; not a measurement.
{"formula": "SrGe4O9", "space_group": "P321", "property": "Seebeck coefficient against doping and temperature", "of": {"carriers": "electrons"}, "method": {"name": "Boltzmann equation at a constant relaxation time, on r²SCAN's bands with spin–orbit coupling", "program": "The DFT code and BoltzTraP2 26.3.1", "known_error": "In our only tests with gaps over 1 eV in r²SCAN, on three oxides and TiCoSb, whose gaps reach 2.2 eV, it fell short of all 14 measured coefficients, typically by a third. Our checks add no k-points between the lines that a note describes, so a value can occasionally be off by several times what they show, above all where many bands cross near an edge, as in a supercell."}, "notes": ["Each mass is that of one parabolic band with as many electrons and the same conductivity or Seebeck coefficient.", "The values without an axis are for grains of all orientations side by side.", "While one sign of carrier conducts, the coefficient depends on how the relaxation time changes with energy, and not on its length. The second set of values has scattering in proportion to the density of states, which in doped crystals missed measurements by more, nearly always falling short, and sometimes had the wrong sign.", "The highest power factor is sought among the dopings of 10¹⁷ to 10²¹ per cm³ that give the coefficient the carriers' own sign, and leave the Fermi level within 0.5 eV of the gap.", "Doping only moves the Fermi level in the static crystal's bands, which is crude at 10²¹ per cm³. Phonon drag and polarons are left out, and whether the crystal can be so doped or so heated isn't calculated.", "The remaining notes are on the crystal's structure and ground state.", "The gap in r²SCAN is typically 20 to 30% too narrow, by our tests."], "caution": "Some of these results are doubtful; see the notes after them.", "structure": {"cell": {"a": 11.376, "c": 4.77}, "sites": [["Sr", "3e", 0.3273, 0, 0], ["Ge", "1a", 0, 0, 0], ["Ge", "2d", "1/3", "2/3", 0.1077], ["Ge", "3f", 0.8204, 0, 0.5], ["Ge", "6g", 0.1499, 0.659, 0.6008], ["O", "3f", 0.5111, 0, 0.5], ["O", "6g", 0.0608, 0.1545, 0.237], ["O", "6g", 0.1101, 0.785, 0.7057], ["O", "6g", 0.1799, 0.5776, 0.8787], ["O", "6g", 0.2499, 0.5106, 0.3287]], "relaxed_in": "r²SCAN", "starting_structure": "a measured one from the Crystallography Open Database"}, "values": {"net_doping_per_cm3": [1e+18, 1e+19, 1e+20, 1e+21], "seebeck_coefficient_microvolt_per_K": {"300 K": [-370, -183, -54, null], "600 K": [-460, -266, -102, null], "900 K": [-514, -318, -139, null]}, "seebeck_coefficient_with_scattering_by_density_of_states_microvolt_per_K": {"300 K": [-325, -143, -32, null], "600 K": [-412, -220, -66, null], "900 K": [-463, -268, -96, null]}, "seebeck_coefficient_by_axis_microvolt_per_K": {"a": {"300 K": [-370, -183, -54, null], "600 K": [-460, -266, -102, null], "900 K": [-513, -317, -138, null]}, "c": {"300 K": [-370, -183, -54, null], "600 K": [-460, -266, -102, null], "900 K": [-514, -318, -141, null]}}, "conductivity_over_relaxation_time_1e18_per_ohm_m_s": {"300 K": [0.072, 0.71, 6.7, null], "600 K": [0.07, 0.69, 6.5, null], "900 K": [0.067, 0.67, 6.4, null]}, "conductivity_over_relaxation_time_by_axis_1e18_per_ohm_m_s": {"a": {"300 K": [0.07, 0.7, 6.5, null], "600 K": [0.068, 0.68, 6.4, null], "900 K": [0.065, 0.65, 6.2, null]}, "c": {"300 K": [0.076, 0.75, 7.0, null], "600 K": [0.073, 0.72, 6.9, null], "900 K": [0.07, 0.7, 6.7, null]}}, "fermi_level_above_the_conduction_band_bottom_eV": {"300 K": [-0.04, 0.03, 0.19, null], "600 K": [-0.15, -0.02, 0.18, null], "900 K": [-0.27, -0.08, 0.16, null]}, "conductivity_mass_in_electron_masses": {"300 K": [0.39, 0.39, 0.42, null], "600 K": [0.4, 0.41, 0.43, null], "900 K": [0.42, 0.42, 0.44, null]}, "seebeck_mass_in_electron_masses": {"300 K": [0.38, 0.38, 0.39, null], "600 K": [0.39, 0.39, 0.4, null], "900 K": [0.39, 0.39, 0.39, null]}, "highest_power_factor_over_relaxation_time_1e10_W_per_m_K2_s": {"300 K": 2.5, "600 K": 7.0, "900 K": 12}, "doping_at_that_power_factor_per_cm3": {"300 K": 2e+19, "600 K": 6e+19, "900 K": 1e+20}, "seebeck_coefficient_at_that_power_factor_microvolt_per_K": {"300 K": -129, "600 K": -136, "900 K": -142}, "gap_of_these_bands_eV": 4.05}, "ground_state": {"method": "r²SCAN", "program": "dft", "energy_above_hull_meV_per_atom": 0, "magnetic_order": "none"}, "notes_on_the_results": {"notes": ["The bands have a gap of 4.05 eV, against a gap of 4.05 eV without spin–orbit coupling.", "Within 0.3 eV of their bottom, the conduction bands have minima at Γ (one valley).", "The sums count the calculated bands' states within 1.2 eV of the band edges, with BoltzTraP2's limit on the Fermi function's argument (fd._FD_XMAX) set to 60. For the second set, our script finds the mean squared velocity at each energy in bins of 0.005 meV, on up to eight randomly shifted k-meshes.", "BoltzTraP2 interpolated the bands from 616 k-points that symmetry leaves distinct, and misses further points near the edges by about 2 meV. The crystal's lattice planes lie up to 9.9 Å apart, so each k-point near a band edge was put on a line of 16 across the zone, at right angles to those planes. As a check, the sums were repeated with lines of half as many, with other random shifts. That changes the given tables of Seebeck coefficients and conductivities by 1% or less, with a coefficient's size taken as at least 86 μV/K and at most 500.", "A null Seebeck coefficient at one doping is where the Fermi level would lie over 0.5 eV beyond the gap, which wasn't calculated."]}, "run_times": {"this_property": ["r²SCAN+SOC single point with band energies, 8 runs (42 atoms, 20 k-points): from 81 s (bands at 15 k-points) to 22 min (bands at 110 k-points) on 16 vCPUs, summing to 66 min.", "BoltzTraP2, band interpolation and Boltzmann transport, 2 runs (42 atoms, 58 bands): 33 s (270 irreducible k-points) and 39 s (616 irreducible k-points) on 4 vCPUs (AMD EPYC).", "BoltzTraP2, band interpolation and search for valleys (42 atoms, 58 bands, 70 irreducible k-points): 3 s on 4 vCPUs (AMD EPYC).", "Together these used 18 vCPU-hours."]}}